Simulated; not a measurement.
{"formula": "C14H12Fe2N2O6", "space_group": "P2_1/c", "property": "refractive index and optical absorption", "method": {"name": "r²SCAN+rVV10 by independent particles, moved to HSE06's gap, without excitons, local fields, phonons or spin–orbit coupling", "program": "dft", "known_error": "In our tests on three crystals of molecules or rare-gas atoms the refractive index was 6 to 9% too high, partly because their relaxed cells are denser than the measured ones."}, "notes": ["The onsets rest on HSE06's gap, which is too narrow in such crystals, and leave out excitons, which lower a real edge and so take back much of that error, or reverse it. In our two tests, that gap lay 0.3 and 0.4 eV above the measured edge of absorption.", "Coordinates of k are in the reciprocal axes of the conventional cell.", "The remaining notes are on the crystal's structure and ground state.", "In a crystal of molecules, the gap in r²SCAN+rVV10 was typically 35 to 45% narrower than by G₀W₀ in our tests."], "caution": "Some of these results are doubtful; see the notes after them.", "values": {"refractive_index_at_long_wavelengths": 1.85, "electronic_permittivity": 3.41, "refractive_index_at_589_nm": 1.91, "refractive_index_at_589_nm_by_polarisation": {"along c": 1.86, "along b": 1.87, "perpendicular to the bc plane": 1.99}, "birefringence_at_long_wavelengths": 0.101, "birefringence_at_589_nm": 0.128, "abbe_number": 17, "onset_of_direct_absorption_at_1_per_μm_eV": 3.57, "onset_above_band_gap_eV": 0.04, "onset_of_direct_absorption_at_10_per_μm_eV": 3.6, "direct_absorption_at_589_nm_per_μm": 0, "efficiency_of_an_ideal_solar_cell_0.5_μm_thick_by_direct_absorption_percent": 0.9}, "structure": {"cell": {"a": 6.933, "b": 13.381, "c": 10.131, "beta": 124.08}, "sites": [["N", "4e", 0.0414, 0.0479, 0.4981], ["H", "4e", 0.0511, 0.669, 0.1455], ["H", "4e", 0.1753, 0.0099, 0.2643], ["H", "4e", 0.1911, 0.0511, 0.1051], ["H", "4e", 0.2362, 0.1362, 0.252], ["H", "4e", 0.4361, 0.5916, 0.3576], ["H", "4e", 0.3874, 0.552, 0.0436], ["Fe", "4e", 0.3382, 0.0883, 0.6999], ["C", "4e", 0.1079, 0.5972, 0.1292], ["C", "4e", 0.1619, 0.1429, 0.7579], ["C", "4e", 0.2688, 0.0593, 0.2326], ["C", "4e", 0.3427, 0.5616, 0.2379], ["C", "4e", 0.4175, 0.1732, 0.6051], ["C", "4e", 0.4028, 0.6153, 0.6177], ["C", "4e", 0.4745, 0.5384, 0.1706], ["O", "4e", 0.0409, 0.1754, 0.7913], ["O", "4e", 0.2302, 0.6352, 0.5005], ["O", "4e", 0.4839, 0.226, 0.5491]], "relaxed_in": "r²SCAN+rVV10", "starting_structure": "a measured one from the Crystallography Open Database"}, "ground_state": {"method": "r²SCAN+rVV10", "program": "dft", "energy_above_hull_meV_per_atom": 323, "magnetic_order": "none"}, "notes_on_the_results": {"notes": ["Every transition is moved up by 1.00 eV, which makes the least direct gap 3.57 eV, as in HSE06. The band gap in HSE06 is 3.53 eV, and without phonons nothing is absorbed between the two.", "The transition across r²SCAN+rVV10's least direct gap, at a point near k = (0.2, 0, 0.29), is weak: its Kane energy 2|p|²/m is 0.18 eV, as a mean over polarisations. That is summed over the 2 transitions within about 0.03 eV of the lowest. The first transition at that point whose mean Kane energy is 1 eV or more lies 1.90 eV higher. But absorption is strong just above that gap, so the transition across the least direct gap doesn't describe the edge.", "Some polarisation reaches 1 per μm at 3.57 eV, and at 3.86 eV all of them do, a spread of 0.29 eV. The first polarisation lies at 59° from c and the last at 3° from c, 56° apart.", "Up to 11 eV, the mean ε₂, smoothed by 0.1 eV, has peaks of 1.1 at 3.7 eV, 2.3 at 4.5 eV and 5.3 at 6.2 eV.", "If this gap lies between the filled and the empty d levels of Fe, HSE06 may overstate it, since in pyrite it sets such levels over 1 eV farther apart than GW does (Zhang and Jiang, 2021, Front. Chem. 9, 747972). The onsets would then be too high, and the index too low.", "The remaining notes are on the crystal's structure and ground state.", "Its volume ends 9% smaller and its cell's c ends 6% shorter than in the measured structure from which it began. The calculation leaves out thermal and zero-point expansion."]}, "run_times": {"this_property": ["HSE06 single point with band energies (72 atoms, 12 k-points, bands at 7 k-points): 59 s on 32 vCPUs (Intel Xeon).", "r²SCAN+rVV10 single point with independent-particle optics (72 atoms, 24 k-points, 348 bands, k·p interpolation between the k-points): 72 s on 16 vCPUs (Intel Xeon).", "r²SCAN+rVV10 single point with independent-particle optics (72 atoms, 24 k-points, 1 k-point for the optics, 123 empty bands): 59 s on 16 vCPUs (Intel Xeon).", "Together these used 66 vCPU-minutes."]}}